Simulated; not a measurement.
{"formula": "Gd2IrO6", "space_group": "P2_12_12_1", "property": "electric field gradients and quadrupole couplings", "method": {"name": "r²SCAN", "program": "dft", "known_error": "These runs use the DFT code's usual PAW data, as the ground state did."}, "notes": ["The gradients are for atoms at rest. Vzz is the tensor's principal value of largest size. A coupling is the size of eQVzz/h, for the isotope's tabulated quadrupole moment Q (Stone, IAEA, INDC(NDS)-0833, 2021). A site's number counts its element's sites in the structure's order.", "Spin–orbit coupling is left out, which can move the gradients at and beside Gd and Ir. In our tests it moved some heavy elements' by next to nothing, and Bi's in Bi₂Se₃ by over half.", "The gradient at Gd1 and Gd2 is less sure than the known error says: in our tests on three metals, Gd's was 0.4 to 1.6 times the measured one.", "The gradient at Ir depends on how its open d shell is filled, which spin–orbit coupling, left out here, can change. In our tests on four salts of Fe with nearly degenerate d orbitals, the splittings were mostly 1.6 to 3 times too large.", "The remaining notes are on the crystal's structure and ground state.", "With spin–orbit coupling a gap in r²SCAN is usually too narrow, so it needn't be nearer the real one than the gap without.", "The magnetic orders were compared without spin–orbit coupling, which is strong on Ir, and can change which is lowest.", "r²SCAN can choose the wrong magnetic order, or give one to a crystal that really has none."], "caution": "Some of these results are doubtful; see the notes after them.", "structure": {"cell": {"a": 5.303, "b": 9.189, "c": 9.9}, "sites": [["Gd", "4a", 0.0232, 0.1022, 0.4652], ["Gd", "4a", 0.0379, 0.2183, 0.8689], ["Ir", "4a", 0.0447, 0.4962, 0.3534], ["O", "4a", 0.0703, 0.8477, 0.0232], ["O", "4a", 0.1597, 0.941, 0.2928], ["O", "4a", 0.1763, 0.6338, 0.8185], ["O", "4a", 0.1846, 0.6404, 0.2374], ["O", "4a", 0.2303, 0.1122, 0.0705], ["O", "4a", 0.2499, 0.589, 0.4956]], "relaxed_in": "r²SCAN", "starting_structure": "a guess, made by putting other elements into another crystal's structure, and relaxing or resizing it with learned potentials"}, "values": {"sites": {"Gd1": {"Vzz_1e21_V_per_m2": -12.2, "asymmetry": 0.97, "isotope": "155Gd", "quadrupole_coupling_size_MHz": 374, "highest_NQR_line_MHz": 214}, "Gd2": {"Vzz_1e21_V_per_m2": -10.5, "asymmetry": 0.83, "isotope": "155Gd", "quadrupole_coupling_size_MHz": 322, "highest_NQR_line_MHz": 179}, "Ir": {"Vzz_1e21_V_per_m2": -7.34, "asymmetry": 0.67, "Vzz_axis": "towards a neighbouring O", "isotope": "191Ir", "quadrupole_coupling_size_MHz": 145, "highest_NQR_line_MHz": 77.6}, "O1": {"Vzz_1e21_V_per_m2": 6.64, "asymmetry": 0.59, "isotope": "17O", "quadrupole_coupling_size_MHz": 4.11, "highest_NQR_line_MHz": 1.16}, "O2": {"Vzz_1e21_V_per_m2": 6.47, "asymmetry": 0.31, "isotope": "17O", "quadrupole_coupling_size_MHz": 4.0, "highest_NQR_line_MHz": 1.18}, "O3": {"Vzz_1e21_V_per_m2": 8.45, "asymmetry": 0.45, "isotope": "17O", "quadrupole_coupling_size_MHz": 5.23, "highest_NQR_line_MHz": 1.51}, "O4": {"Vzz_1e21_V_per_m2": 6.19, "asymmetry": 0.42, "isotope": "17O", "quadrupole_coupling_size_MHz": 3.83, "highest_NQR_line_MHz": 1.11}, "O5": {"Vzz_1e21_V_per_m2": 7.83, "asymmetry": 0.15, "isotope": "17O", "quadrupole_coupling_size_MHz": 4.85, "highest_NQR_line_MHz": 1.45}, "O6": {"Vzz_1e21_V_per_m2": 7.38, "asymmetry": 0.11, "isotope": "17O", "quadrupole_coupling_size_MHz": 4.57, "highest_NQR_line_MHz": 1.37}}}, "ground_state": {"method": "r²SCAN", "program": "dft", "energy_above_hull_meV_per_atom": 0, "magnetic_order": "antiferromagnetic", "kind_of_order_is_decided_in_this_method": false}, "notes_on_the_results": {"notes": ["By Löwdin's projections in the DFT code, Ir's d orbitals hold 6.54 electrons, and dxy + dx²−y² − (dxz + dyz)/2 − dz² is +0.01, with z along the axis of Vzz. These counts move charge from anions to cations, so they compare only between sites with like neighbours, and to about 0.03 electron. A positive imbalance makes Vzz more positive, but uneven p orbitals, which aren't counted, often outweigh it.", "The gradient at Ir is less sure than the known error says.", "The gradients are those of the magnetic state, whose order, uneven filling of the orbitals or slight distortion can give a site a gradient or an asymmetry that the structure's symmetry forbids. Where it makes a site's atoms differ, the largest is given. Vzz runs from −7.34 to −7.01 at Ir. An NQR line leaves out the hyperfine field of that order, which would split it.", "Where the asymmetry is near 1, Vzz's sign and axis say little.", "The remaining notes are on the crystal's structure and ground state.", "The ground state's band edges weren't searched for again with spin–orbit coupling, so its gap with that may be too wide.", "Without a U, the gap in r²SCAN of a compound with moments on an open d shell can be several times too narrow."]}, "run_times": {"this_property": ["r²SCAN single point with electric field gradients (72 atoms, 48 k-points, spin-polarised): 8.0 min on 16 vCPUs (Intel Xeon).", "r²SCAN single point (72 atoms, 48 k-points, spin-polarised): 14 min on 16 vCPUs (AMD EPYC).", "Together these used 5.8 vCPU-hours."]}}